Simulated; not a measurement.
{"formula": "NaTmGeO4", "space_group": "Pnma", "property": "lattice thermal conductivity", "of": {"temperature_K": 300}, "method": {"name": "the phonons' Boltzmann equation with three-phonon, four-phonon and isotope scattering, and wave-like tunnelling between branches, on forces from r²SCAN", "program": "Our DFT code, phono3py 4.13 and FourPhonon 1.3, with our own scripts for the force constants", "known_error": "In our test of r²SCAN near 300 K on 44 crystals that are bonded in three dimensions, it lay typically 13% above single crystals' measured values and 50% above polycrystals', and one in ten was off by a factor of 2."}, "notes": ["The crystal is taken as perfectly ordered, and any mixing of its elements on one kind of site, as in a solid solution, would usually lower the conductivity, and greatly if their masses differ widely.", "The conductivity is a mean over directions, for the perfect lattice as it is at 0 K, whether or not that survives to this temperature.", "The force constants were fitted to the forces in 50 randomly displaced supercells, with Born charges found by perturbation theory in our DFT code with r²SCAN.", "The strongest bonds set the cubic forces' share, which says little of a loosely held atom.", "The carriers' medians are weighted by the heat that each mode carries, and that of the free path needn't be the product of the other two. These medians follow whichever modes still carry the heat, so more scattering can raise them.", "Branches are counted from the lowest at each wavevector.", "The phonons' mesh has 189 wavevectors, and a listed mode's share of the heat is that of all its equivalent wavevectors together. The modes nearest Γ also stand for the longer waves that the mesh misses, so their shares, and those of the lowest frequencies, depend on the mesh.", "Tunnelling between branches is in the conductivity, and is left out of the shares of the heat and of the medians.", "The 4f levels of Tm, which scatter phonons and hold heat in a real crystal, are left out.", "Wavevectors q are in the reciprocal axes of the conventional cell.", "Our tests of these vibrations against measurement had no crystal with a partly filled 4f shell in the core.", "The remaining notes are on the crystal's structure and ground state.", "Tm is calculated as trivalent, with its 4f electrons held in the core, so their moment and levels are left out. Its PAW file is pslibrary's, regenerated with an added f projector that was set by agreement with VASP.", "Tm's empty 4f level may really lie below the conduction band, and narrow the gap.", "The gap in r²SCAN is usually too narrow, unless a real 4f level lies inside it."], "structure": {"cell": {"a": 11.272, "b": 6.344, "c": 5.231}, "sites": [["Na", "4a", 0, 0, 0], ["Tm", "4c", 0.2233, 0.25, 0.4951], ["Ge", "4c", 0.4022, 0.25, 0.0535], ["O", "4c", 0.0468, 0.25, 0.3279], ["O", "4c", 0.3888, 0.25, 0.7248], ["O", "8d", 0.1752, 0.5402, 0.7091]], "relaxed_in": "r²SCAN", "starting_structure": "a calculated one from the Materials Project"}, "values": {"conductivity_W_per_m_K": 5.1, "conductivity_by_axis_W_per_m_K": {"a": 4.2, "b": 6.5, "c": 4.8}, "isotopically_pure_conductivity_W_per_m_K": 5.2, "conductivity_in_100_nm_grains_W_per_m_K": 3.3, "conductivity_by_axis_within_one_100_nm_grain_W_per_m_K": {"a": 2.7, "b": 4.3, "c": 3.0}, "frequency_below_which_heat_is_carried_in_100_nm_grains_cm-1": {"50%": 69, "90%": 178}, "percent_of_heat_by_the_lowest_three_branches_in_100_nm_grains": 55, "lattice_thermal_diffusivity_mm2_per_s": 2.1, "isochoric_heat_capacity_MJ_per_m3_K": 2.4, "heat_carriers": {"median_free_path_nm": 42, "median_speed_km_per_s": 2.7, "median_lifetime_ps": 15, "percent_of_heat_capacity_that_carries_half_the_heat": 0.76}, "frequency_below_which_heat_is_carried_cm-1": {"50%": 54, "90%": 127}, "percent_of_heat_by_frequency_cm-1": {"0 to 25": 8, "25 to 50": 39, "50 to 75": 25, "75 to 100": 13, "100 to 125": 5, "125 to 150": 2, "150 to 175": 2, "175 to 200": 1, "200 to 225": 1, "over 225": 5}, "percent_of_heat_by_branch": {"1": 27, "2": 29, "3": 12, "4": 6, "5": 6, "6": 1, "7 to 84": 17}, "modes_that_carry_the_most_heat": [{"branch": 1, "at": "q = (0, 1/7, 1/9)", "equivalent_wavevectors": 4, "frequency_cm-1": 31, "speed_km_per_s": 2.9, "lifetime_ps": 110, "percent_of_heat": 6.3}, {"branch": 2, "at": "q = (1/3, 0, 1/9)", "equivalent_wavevectors": 4, "frequency_cm-1": 36, "speed_km_per_s": 2.8, "lifetime_ps": 54, "percent_of_heat": 3.7}, {"branch": 3, "at": "q = (0, 1/7, 0)", "equivalent_wavevectors": 2, "frequency_cm-1": 40, "speed_km_per_s": 5.1, "lifetime_ps": 35, "percent_of_heat": 3.5}, {"branch": 2, "at": "q = (1/3, 1/7, 0)", "equivalent_wavevectors": 4, "frequency_cm-1": 37, "speed_km_per_s": 2.9, "lifetime_ps": 48, "percent_of_heat": 3.5}, {"branch": 1, "at": "q = (1/3, 1/7, 1/9)", "equivalent_wavevectors": 8, "frequency_cm-1": 42, "speed_km_per_s": 2.8, "lifetime_ps": 27, "percent_of_heat": 3.0}, {"branch": 2, "at": "q = (1/3, 1/7, 1/9)", "equivalent_wavevectors": 8, "frequency_cm-1": 43, "speed_km_per_s": 2.8, "lifetime_ps": 26, "percent_of_heat": 3.0}, {"branch": 2, "at": "q = (0, 1/7, 0)", "equivalent_wavevectors": 2, "frequency_cm-1": 23, "speed_km_per_s": 3.0, "lifetime_ps": 79, "percent_of_heat": 2.9}, {"branch": 3, "at": "q = (0, 0, 1/9)", "equivalent_wavevectors": 2, "frequency_cm-1": 39, "speed_km_per_s": 5.2, "lifetime_ps": 28, "percent_of_heat": 2.8}], "heat_capacity_weighted_anharmonic_linewidth_percent_of_frequency": 2.0, "cubic_forces_at_classical_thermal_displacements_percent_of_harmonic": 15, "four_phonon_percent_of_heat_carrying_phonons_scattering": 5, "tunnelling_percent_of_conductivity": 6}, "ground_state": {"method": "r²SCAN", "program": "our DFT code", "energy_above_hull_meV_per_atom": 0, "magnetic_order_without_4f_moments": "none"}, "notes_on_the_results": {"notes": ["The conductivity would be 5% higher without four-phonon scattering, and unchanged in the relaxation-time approximation.", "Our own correction for the longest sound waves, which phono3py's mesh samples poorly, gives 15% of the conductivity.", "The grains' walls are taken to scatter every phonon. The conductivity in grains includes 0.29 W/(m K) of tunnelling, which was calculated again with the walls' scattering added to the modes' widths. The values by axis within one grain include tunnelling.", "Tunnelling isn't calculated again for the mean values without four-phonon scattering and with one isotope of each element, but is held at 0.29 W/(m K).", "By the fitted force constants, the lowest optical mode at Γ is 63 cm⁻¹, moving the atoms mostly along b, with 76% of its kinetic energy on Tm and 15% on Ge; and the lowest mode of the waves that double the cell, at q = (1/2, 0, 0), is 42 cm⁻¹, moving the atoms mostly along b, with 59% of its kinetic energy on Tm, 20% on Ge and 16% on O. A mode can be low because its atoms are heavy, so these shares needn't show which atom is held most loosely.", "A separate calculation of its harmonic spectrum, by frozen waves, found no imaginary mode at its own wavevectors."]}, "run_times": {"this_property": ["Drawing of randomly displaced supercells: 2 s on 4 vCPUs (AMD EPYC).", "Our DFT code, r²SCAN single point, 48 runs: from 10 s (84 atoms, 3 k-points) to 66 s (140 atoms, 6 k-points) on 16 vCPUs, summing to 16 min.", "Our DFT code, r²SCAN single point, 6 runs: from 22 s to 24 s (both of those: 84 atoms, 2 k-points) on 4 vCPUs (AMD EPYC), summing to 2.3 min.", "Our DFT code, r²SCAN DFPT permittivity and Born charges with their ground state (28 atoms, 24 k-points, 96-point k-mesh for the field's response in a reduced basis): 3.9 min on 16 vCPUs (AMD EPYC).", "phono3py and FourPhonon, phonon Boltzmann transport with three-phonon scattering and randomly sampled four-phonon processes, after a fit of force constants to given forces (28 atoms, 189 three-phonon q-points): 4.8 min on 16 vCPUs (AMD EPYC).", "Together these used 6.7 vCPU-hours."]}}